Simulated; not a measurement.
{"formula": "SrAuAl6", "space_group": "P4/mmm", "property": "optical response and colour of a metal", "method": {"name": "r²SCAN", "program": "dft", "known_error": "In our tests on 21 metals, its reflectance near 633 nm missed the measured one by 4 percentage points in the median, but by 19 to 28 in copper, TiN and AuAl₂, and in an earlier test by 38 in VN."}, "notes": ["The spectrum is that of independent particles, without local fields or spin–orbit coupling. The free electrons' damping isn't calculated, but taken as 0.1 eV. The transitions between bands are smeared by 0.1 eV, and their lifetimes, which would smooth peaks and dips, are left out.", "A reflectance is a flat surface's at normal incidence, and the colour is that of its mirror reflection in daylight. They and ε are means over polarisations. The film is free-standing and has that mean ε, and the sunlight is AM1.5G. The sphere is far smaller than the wavelength, and a value for a range is a mean over photon energy. The dip is the lowest clear local minimum from 390 to 750 nm, and its place is only rough.", "The lowest plasmon is taken as the first energy at which ε₁ rises through zero with an ε₂ under 2, or under 5 if that zero is sharp. The strongest peak of energy loss can lie far higher. Over 8 eV ε₁ often grazes zero, so the plasmon can be many eV wide, and another zero could have counted. Its energy hasn't been tested against measurement."], "values": {"unscreened_plasma_energy_of_free_electrons_eV": 4.37, "least_unscreened_plasma_energy_over_polarisations_eV": 3.96, "polarisation_of_plasmon_and_onset": "across c", "lowest_plasmon_eV": 13.14, "interband_onset_eV": null, "reflectance_percent": {"450 nm": 60, "550 nm": 56, "633 nm": 50, "650 nm": 50}, "permittivity_at_633_nm": {"ε1": 8.3, "ε2": 22}, "dip_in_reflectance": {"wavelength_nm": 650, "reflectance_percent": 50}, "interband_ε2": {"0.5 eV": 36, "0.75 eV": 28, "1 eV": 32, "1.25 eV": 25, "1.5 eV": 23, "2 eV": 22, "3 eV": 23, "5 eV": 3.9}, "colour_CIELAB": {"L*": 79, "a*": -3, "b*": -4, "C*": 5}, "sunlight_absorbed_by_an_opaque_piece_percent": 42, "daylight_through_a_10_nm_film_percent": 16, "width_of_hyperbolic_range_eV": 0.0, "absorption_of_a_small_sphere_in_water_um2_per_um3": {"400 to 700 nm": 9.8, "700 to 1350 nm": 5.4}, "mean_interband_ε2_from_800_to_2500_nm": 28}, "structure": {"cell": {"a": 4.348, "c": 8.641}, "sites": [["Sr", "1a", 0, 0, 0], ["Au", "1b", 0, 0, 0.5], ["Al", "2h", 0.5, 0.5, 0.1512], ["Al", "4i", 0, 0.5, 0.3302]], "relaxed_in": "r²SCAN", "starting_structure": "a calculated one from the Open Quantum Materials Database"}, "ground_state": {"method": "r²SCAN", "program": "dft", "energy_above_hull_meV_per_atom": 5, "magnetic_order": "none"}, "notes_on_the_results": {"notes": ["The free electrons' plasma energy is 4.37 eV (4.6 across c and 4.0 along c). The plasmon is given for light polarised across c, where the crystal conducts best. That polarisation's ε₁ first rises through zero at 0.84 eV, but with an ε₂ of 35 that is too damped to count as a plasmon. The lowest zero that is sharp, or has little loss, is the plasmon at 13.14 eV.", "Up to 8 eV, the mean ε₂ of the transitions between bands has a local peak of 29 at 2.4 eV. For light polarised across c, the ε₂ of the transitions between bands is already over 1 at 0.3 eV, the lowest energy that is looked at, so no onset is given. A clear window, in which it stays under 1 just above the plasmon, is looked for only where the plasmon lies under 5 eV.", "At 633 nm, depending on the polarisation, it reflects 49% across c and 54% along c, a contrast of 5 points.", "The absorption of a small sphere of it in water has no strong, clear peak between 0.5 and 5 eV, but rises to 84 μm² per μm³ by 5 eV. The sphere's plasmon needs ε₁ near −3.5 and a small ε₂.", "From 1.03 eV to 1.42 eV, ε₁ is negative for one polarisation and positive for another, and that is the widest of several such stretches. But to count as hyperbolic it has to be larger in size than ε₂ in both, and no such range is 0.05 eV wide. Within that stretch it comes nearest at 1.20 eV, where ε is −5.5 + 31i across c and 8.5 + 22i along c."]}, "run_times": {"this_property": ["r²SCAN single point with independent-particle optics (8 atoms, 384 k-points, 53 empty bands, k·p interpolation between the k-points): 3.8 min on 4 vCPUs (AMD EPYC)."]}}